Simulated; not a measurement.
{"formula": "LaAsO4", "space_group": "I4_1/a", "property": "point defect", "of": {"defect": "Tb on La's site"}, "method": {"name": "r²SCAN supercell at one k-point, searched from several starting structures in PBEsol, corrected for its size, and set against HSE06's band edges, with the 4f electrons of Tb held in the core, as many as Tb³⁺ has", "program": "VASP 6.6.1, with our DFT code for the band edges and the permittivity, and pydefect 0.10.1 for the correction", "known_error": "This sort of defect wasn't checked systematically, but donors' levels deeper than 0.1 eV were 0.4 eV from measured ones on average, and anion vacancies' 0.6 eV; any level at which the 4f shell of Tb gains or loses an electron is missing, and so is any charge that needs one; formation energies were 0.5 eV off for Schottky and Frenkel pairs, nearly all in halides, and a like calculation of neutral oxygen vacancies was 0.8 eV off."}, "notes": ["Charges from +2 to −2 were calculated, in a supercell of 60 atoms whose images lie 10.1 Å apart. There, at one mean-value k-point, away from Γ, VASP relaxed 18 defect structures with PBEsol, and then, with r²SCAN, the best at each charge that the defect held. A relaxation stops, often at its first step in the second functional, once it is predicted to gain under 4 meV more in the first or 8 meV in the second, and that gain is counted. One that runs out of steps may have up to 50 meV left. The size correction (after Kumagai and Oba) uses a static permittivity of 12.6 to 15.5 by axis.", "The competing phases have Tb only as trivalent, so a real phase with another valence could raise the defect's least cost.", "O₂ is taken as no richer than at 1000 K and 1 bar, and all else is at 0 K.", "An electron that might trap itself beside it wasn't sought. This Tb has no valence electron left to give once the defect's charge is 0, so at +2 the further holes are on the host's atoms. Only the nearest neighbours are listed, so longer bonds may be left out. HSE06 often makes so wide a gap too narrow, by a few tenths of an eV or, in the widest, by over 2 eV, so levels may lie further from one edge or both than is given, and one just inside the true gap may be missed. The edges' error also passes into the formation energies of charged states, and of those with a shallow or localised carrier.", "The remaining notes are on the crystal's structure and ground state.", "A real form can lie above another if it is made at high pressure or temperature. DFT can also misrank two forms, as r²SCAN puts rutile above anatase, and hcp Co above bcc.", "The gap in r²SCAN is typically 20 to 30% too narrow, by our tests."], "caution": "Some of these results are doubtful; see the notes after them.", "structure": {"origin_choice": 2, "cell": {"a": 5.189, "c": 11.881}, "sites": [["La", "4a", 0, 0.25, 0.125], ["As", "4b", 0, 0.25, 0.625], ["O", "16f", 0.129, 0.0061, 0.7014]], "relaxed_in": "r²SCAN", "starting_structure": "a calculated one from the Materials Project"}, "values": {"host_band_gap_eV": 6.28, "stable_charges": [0], "further_charges_may_be_stable": true, "transition_levels": [], "formation_energy_with_fermi_level_at_valence_band_top_eV": {"0": 0.33}, "formation_energy_with_fermi_level_in_mid_gap_eV": 0.33, "growth_for_these_energies": {"favours_the_defect": "most", "chemical_potentials_from_elements_at_0_K_eV": {"Tb": -6.25, "La": -6.03}, "in_equilibrium_with": ["solid TbAsO₄ from the Materials Project"]}}, "ground_state": {"method": "r²SCAN", "program": "our DFT code", "energy_above_hull_meV_per_atom": 8, "magnetic_order": "none"}, "notes_on_the_results": {"notes": ["Aligned by the mean electrostatic potential, HSE06's valence-band top lies 0.80 eV below r²SCAN's, and its conduction-band bottom 0.52 eV above r²SCAN's, whose gap is 4.96 eV with the supercell's settings. Unless it is said below, a deep level stays put while those edges move, so its depth changes by that edge's shift.", "The charges' crossing (+2/0) lies 0.47 eV above the valence-band top.", "At a charge of 0, it has 8 O at 2.40 to 2.47 Å, where La had 8 O at 2.51 to 2.54 Å. At a charge of +2, it has 8 O at 2.31 to 2.62 Å, where La had 8 O at 2.51 to 2.54 Å, and one O atom has moved 1.1 Å off its site, and two O have formed a bond of 1.50 Å. At a charge of −2, it has 8 O at 2.13 to 2.56 Å, where La had 8 O at 2.51 to 2.54 Å. At a charge of +1 the defect has the localised hole. 72% of its orbital is on one O, with 8% on another O nearby. The first O's bond to As, of 1.71 Å, lengthens by 0.07 Å, its bond to Tb, of 2.46 Å, lengthens by 0.18 Å, and its bond to La, of 2.50 Å, lengthens by 0.18 Å.", "The following capture's numbers are only for information, and aren't settled, since the energy of one of its two charges isn't. At a charge of +1 the defect can capture an electron from the conduction-band bottom, which frees 5.49 eV. The atoms then move, by 3.2 amu^½ Å in mass-weighted distance, and give 1.22 eV to phonons, so the emission peaks at 4.27 eV. Of that relaxation, 0.39 eV is the correction for the cell's size, mostly for the ions' polarisation beyond it. The motion and its forces are only those within the cell. By the forces that set off that motion, the phonons' mean energy is 55 meV, and so the Huang–Rhys factor is 22. That makes the band 0.61 eV wide at half its height in the cold, and 0.69 eV at 300 K. The two states' parabolas cross 3.8 eV up, which is the classical barrier to capture without light. Any error in HSE06's gap passes into these energies.", "The 4f electrons of Tb are held in the core, so any band edge, level or trapping that they would bring is left out. Much of the conduction-band bottom lies on La, whose 4f levels r²SCAN misplaces, so the defect's levels are less sure than usual.", "At a charge of −2, but for the move of the conduction-band bottom to HSE06's, electrons are bound hardly more deeply than in the perfect crystal, if at all, and may lie on the host. So that charge isn't counted. A hole traps itself beside it by 0.79 eV, and in the perfect crystal by 0.72 eV, so the defect hardly binds it, and the energy and levels at a charge of +1 aren't counted. Whether a charge more positive than 0 is stable isn't known, since that turns on an energy that this method can't give. Whether a charge more negative than 0 is stable isn't known, since that turns on an energy that this method can't give.", "These numbers aren't settled, and are only for information. With the Fermi level at the valence-band top, the formation energy came out at −0.60 eV at a charge of +2, −0.45 eV at +1, 5.63 eV at −1 and 9.86 eV at −2. A localised carrier's energy is from an orbital of the distorted cell without it, and moves with its band edge from r²SCAN to HSE06. Counted from the valence-band top, the runs put the level (+2/+1) at 0.15 eV, the level (+1/0) at 0.79 eV and the level (0/−2) at 4.76 eV.", "The remaining notes are on the crystal's structure and ground state.", "The crystal lies 8 meV per atom above another structure of this formula, one from the Materials Project in space group P2_1/c."]}, "run_times": {"this_property": ["Our DFT code, r²SCAN single point (12 atoms, 75 k-points): 8 s on 4 vCPUs (Intel Xeon).", "Our DFT code, HSE06 single point with band energies (12 atoms, 32 k-points, bands at 4 k-points): 36 s on 16 vCPUs (Intel Xeon).", "Our DFT code, r²SCAN single point with band energies (12 atoms, 128 k-points, bands at 4 k-points): 7 s on 4 vCPUs (Intel Xeon).", "Our DFT code, r²SCAN DFPT Γ-point phonons, permittivity and Born charges with their ground state (12 atoms, 75 k-points, further k-points of its own for the field's response): 13 s on 16 vCPUs (AMD EPYC).", "pydefect, finite-size charge corrections, 22 runs: 2 to 5 s each on 4 vCPUs (AMD EPYC), summing to 58 s.", "Its runs, timed or not, include those on the perfect crystal, and any on an element, but not those behind its hull of competing phases."]}}